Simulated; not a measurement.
{"fragment": "SiHN(CH3)2", "formula": "SiC2H7N", "face": "tetragonal MoSi₂(110)", "about": "Part of a network of reactions for the thermal atomic layer deposition of MoSi2 on itself. The slab was cut from the crystal at rev-vdW-DF2's lattice (a = 3.215, c = 7.867 Å), and is 6.8 Å thick, with its lowest 50% of atoms held and Mo and Si outermost. In rev-vdW-DF2 its surface energy is 8% above that of the lowest face that was tried, (112), at chemical potentials midway between those of the film's equilibria with its two neighbouring solids. In rev-vdW-DF2's tests of this slab with Cl, CO and an adatom, a finer k-mesh than the energies' moved an energy of adsorption by up to 0.005 eV (0.2%), a wider cell (where the site was the same) by 0.007 eV (0.3%), and more held layers by 0.04 eV (2.1%), where the percentages are of those energies' mean size. The film is taken to be this form of the crystal, though it may grow in another, or be amorphous.", "method": "Plane-wave PAW DFT. rev-vdW-DF2 made the structures and vibrations, from starts that learned potentials proposed, and r²SCAN+rVV10, optB88-vdW and RPBE are single points on those structures. optB88-vdW is close kin to rev-vdW-DF2, so their agreement shows little, and RPBE has no dispersion, so it binds large fragments too weakly. A star marks what is adsorbed. Each fragment is alone in its cell on a clean face, where a film that grows is crowded and rough. Energies are electronic, with no zero-point energy unless they say so. The slab is Mo28Si56, with its lowest 42 atoms held, in a cell of 1.25 nm² by 25 Å, with a dipole correction. Its k-mesh is 2×2 shifted for structures and 3×3 for energies, which are extrapolated from a Gaussian smearing of 0.2 eV. Each energy had a search for lower electronic states. rev-vdW-DF2's also tested for a magnet, and the other methods have spin only where it found one. Free molecules and solids were relaxed in rev-vdW-DF2 too, in cells and meshes of their own, and each method has one cutoff for them and the slab. Atoms count as bonded within 1.22 times the sum of their covalent radii plus 0.1 Å, and hollows of different stacking aren't told apart. Wavenumbers are with the slab held still, so by the reduced mass the stretch of a bond to one of its atoms is too low, by up to about half where that atom is much the lighter.", "search": "The learned potential PET-MAD relaxed 112 starts, which were made by docking it at random sites. It then tried 64 changes to the lowest. Another learned potential relaxed 144 more starts. DFT relaxed 5 of the proposed structures.", "known_errors": ["Against 9 binding energies of H, O and small molecules on Ru, Rh and Ir, derived from measurements, the mean absolute error was 0.33 eV (29% of the mean size) in rev-vdW-DF2, 0.49 (43%) in r²SCAN+rVV10, 0.33 (29%) in optB88-vdW and 0.29 (25%) in RPBE. In rev-vdW-DF2, all of them were too strong. RPBE's error is mostly that of NH₃ and two alkanes, which it binds too weakly or not at all. In rev-vdW-DF2, 7 differences between them of over 0.2 eV (0.61 on average) were 25% off, and 100% had the right sign. So rev-vdW-DF2 missed our pass mark (0.2 eV and 25%, with differences under 50% off and 85% right in sign). Trends between faces are barely tested. No measured case had a halogen, a precursor or a large ligand, or was on Mo or a compound.", "A random 75 early fragments were searched again, about three times as hard and from another seed. In rev-vdW-DF2 that found a state over 0.1 eV lower (3% of a mean formation energy) in 6 of them, by at most 0.8 eV. The larger ones among them had had about 50 to 65 starts on PET-MAD, where later ones have 112."], "first_starts_that_became_something_else_on_PET-MAD": {"SiN(CH3)2* + H*": 28}, "formation_energy_eV": {"reaction": "2 CH4(g) + NH3(g) + SiH4(g) → SiHN(CH3)2* + 4 H2(g)", "rev-vdW-DF2": 0.21, "r²SCAN+rVV10": 0.38, "optB88-vdW": 0.26, "RPBE": 1.76, "range": "1.55 eV, 238% of their mean size (0.17 eV without RPBE)", "signs": "agree"}, "in_rev-vdW-DF2": {"bonded": "N to 1 Mo; Si to 1 Mo and 2 Si", "bonds_to_the_slab_Å": {"N5–Mo(s)": [2.34], "Si10–Si(s)": [2.3, 2.31], "Si10–Mo(s)": [2.84]}, "own_bonds_Å": {"C1–N5": 1.48, "N5–C6": 1.48, "N5–Si10": 1.84, "Si10–H11": 1.51}, "bader_charge_e": -0.19, "bader_charges_e": {"C1": 0.3, "N5": -1.36, "C6": 0.3, "Si10": 1.15}, "work_function_eV": {"clean": 4.45, "with_it": 4.0}, "d_band_centre_of_the_bonded_atoms_when_clean_eV": -0.11, "largest_move_of_a_slab_atom_Å": 0.19, "wavenumbers_cm-1": "82 96 164 187 231 267 277 298 301 372 423 444 572 756 900 1016 1073 1109 1134 1205 1382 1407 1413 1432 1433 1447 2026 2889 2892 2954 2956 2984 2986", "poses_and_their_eV_above_it_on_the_structures_mesh": [["N to 1 Mo; Si to 1 Mo and 2 Si", 0.0], ["Si to 2 Mo and 2 Si; H to 1 Mo", 0.06], ["Si to 1 Mo and 2 Si", 0.25]], "structure_Å": "C1 0.00 0.00 3.04; H2 0.97 0.22 2.57; H3 0.03 0.36 4.09; H4 -0.14 -1.09 3.05; N5 -1.10 0.65 2.30; C6 -2.36 0.45 3.05; H7 -2.25 0.80 4.09; H8 -3.18 1.01 2.58; H9 -2.63 -0.62 3.06; Si10 -0.76 2.40 1.87; H11 -0.63 3.09 3.21; Mo(s) -1.17 0.31 -0.01; Si(s) 0.69 2.41 0.08; Si(s) -2.11 2.94 0.07"}, "run_times": ["a search for a fragment's poses with the learned potential PET-MAD (95 atoms): 390 s on 16 vCPUs (AMD EPYC).", "relaxations with a learned potential, and not DFT (95 atoms): 29 s on one shared H100.", "rev-vdW-DF2 relaxation of a slab, 6 runs (84 to 95 atoms): 23 to 335 s each on 16 vCPUs (AMD EPYC, Intel Xeon).", "rev-vdW-DF2 single point on a slab, with a search for lower electronic states, 4 runs (84 to 95 atoms): 23 to 559 s each on 16 vCPUs (AMD EPYC, Intel Xeon).", "r²SCAN+rVV10 single point on a slab, with a search for lower electronic states, 2 runs (84 to 95 atoms): 89 to 117 s each on 16 vCPUs (AMD EPYC).", "optB88-vdW single point on a slab, with a search for lower electronic states, 2 runs (84 to 95 atoms): 34 to 105 s each on 16 vCPUs (AMD EPYC, Intel Xeon).", "RPBE single point on a slab, with a search for lower electronic states, 2 runs (84 to 95 atoms): 37 to 39 s each on 16 vCPUs (AMD EPYC).", "rev-vdW-DF2 force constants of an adsorbate by finite differences in the DFT code, 2 runs (95 atoms): 374 to 976 s each on 16 vCPUs (AMD EPYC)."]}